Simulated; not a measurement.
{"formula": "BiVO4", "space_group": "I4_1/amd", "property": "Seebeck coefficient against doping and temperature", "of": {"carriers": "holes"}, "method": {"name": "Boltzmann equation at a constant relaxation time, on r²SCAN's bands with spin–orbit coupling", "program": "The DFT code and BoltzTraP2 26.3.1"}, "notes": ["BoltzTraP2 interpolated the bands from 164 k-points that symmetry leaves distinct, and misses further points near the edges by about 1 meV.", "Each mass is that of one parabolic band with as many holes and the same conductivity or Seebeck coefficient.", "The values without an axis are for grains of all orientations side by side.", "While one sign of carrier conducts, the coefficient depends on how the relaxation time changes with energy, and not on its length. The second set of values has scattering in proportion to the density of states, which in doped crystals missed measurements by more, nearly always falling short, and sometimes had the wrong sign.", "The highest power factor is sought among the dopings of 10¹⁷ to 10²¹ per cm³ that give the coefficient the carriers' own sign, and leave the Fermi level within 0.5 eV of the gap.", "Doping only moves the Fermi level in the static crystal's bands, which is crude at 10²¹ per cm³. Phonon drag and polarons are left out, and whether the crystal can be so doped or so heated isn't calculated.", "The remaining notes are on the crystal's structure and ground state.", "With spin–orbit coupling a gap in r²SCAN is usually too narrow, so it needn't be nearer the real one than the gap without."], "caution": "Some of these results are doubtful; see the notes after them.", "values": {"net_doping_per_cm3": [1e+18, 1e+19, 1e+20, 1e+21], "seebeck_coefficient_microvolt_per_K": {"300 K": [556, 360, 178, 66], "600 K": [664, 467, 274, 115], "900 K": [722, 524, 328, 148]}, "seebeck_coefficient_with_scattering_by_density_of_states_microvolt_per_K": {"300 K": [490, 295, 118, 9], "600 K": [588, 390, 199, 57], "900 K": [651, 453, 259, 97]}, "seebeck_coefficient_by_axis_microvolt_per_K": {"a": {"300 K": [549, 352, 170, 55], "600 K": [650, 452, 260, 101], "900 K": [708, 509, 314, 136]}, "c": {"300 K": [560, 363, 181, 69], "600 K": [670, 472, 280, 120], "900 K": [728, 530, 334, 152]}}, "conductivity_over_relaxation_time_1e18_per_ohm_m_s": {"300 K": [0.033, 0.33, 3.2, 24], "600 K": [0.028, 0.28, 2.7, 22], "900 K": [0.023, 0.23, 2.3, 19]}, "conductivity_over_relaxation_time_by_axis_1e18_per_ohm_m_s": {"a": {"300 K": [0.016, 0.16, 1.5, 9.4], "600 K": [0.012, 0.12, 1.1, 8.2], "900 K": [0.0093, 0.093, 0.9, 7.1]}, "c": {"300 K": [0.069, 0.69, 6.6, 53], "600 K": [0.059, 0.59, 5.8, 49], "900 K": [0.051, 0.51, 5.0, 44]}}, "fermi_level_below_the_valence_band_top_eV": {"300 K": [-0.1, -0.04, 0.03, 0.17], "600 K": [-0.27, -0.15, -0.02, 0.15], "900 K": [-0.46, -0.28, -0.1, 0.12]}, "conductivity_mass_in_electron_masses": {"300 K": [0.84, 0.85, 0.88, 1.2], "600 K": [1.0, 1.0, 1.1, 1.3], "900 K": [1.2, 1.2, 1.2, 1.5]}, "seebeck_mass_in_electron_masses": {"300 K": [1.6, 1.6, 1.7, 2.2], "600 K": [1.9, 1.9, 1.9, 2.1], "900 K": [2.0, 2.0, 2.0, 2.0]}, "highest_power_factor_over_relaxation_time_1e10_W_per_m_K2_s": {"300 K": 11, "600 K": 30, "900 K": 43}, "doping_at_that_power_factor_per_cm3": {"300 K": 3e+20, "600 K": 6e+20, "900 K": 8e+20}, "seebeck_coefficient_at_that_power_factor_microvolt_per_K": {"300 K": 112, "600 K": 143, "900 K": 168}, "gap_of_these_bands_eV": 2.66}, "structure": {"origin_choice": 2, "cell": {"a": 7.303, "c": 6.441}, "sites": [["Bi", "4a", 0, 0.75, 0.125], ["V", "4b", 0, 0.25, 0.375], ["O", "16h", 0, 0.0689, 0.2059]], "relaxed_in": "r²SCAN", "starting_structure": "a measured one from the Crystallography Open Database"}, "ground_state": {"method": "r²SCAN", "program": "dft", "energy_above_hull_meV_per_atom": 0, "magnetic_order": "none"}, "notes_on_the_results": {"notes": ["The bands have a gap of 2.66 eV, against a gap of 2.86 eV without spin–orbit coupling.", "Within 0.3 eV of their top, the valence bands have maxima at a point near k = (0, 0, 0.67) (2 valleys). Here k is in the reciprocal axes of the conventional cell. Valleys with a barrier of under 15 meV between them count as one.", "The remaining notes are on the crystal's structure and ground state.", "Without spin–orbit coupling, a wide gap in r²SCAN of an oxide of Bi is typically within about 10% of the measured edge of absorption."], "on_the_method": {"known_error": "In our only tests with gaps over 1 eV in r²SCAN, on three oxides and TiCoSb, whose gaps reach 2.2 eV, it fell short of all 14 measured coefficients, typically by a third."}}, "run_times": {"this_property": ["r²SCAN+SOC single point with band energies, 3 runs (12 atoms, 4×4×4 k-mesh): from 9 s (bands at 30 k-points) to 17 s (bands at 81 k-points) on 16 vCPUs (AMD EPYC), summing to 41 s.", "BoltzTraP2, band interpolation and Boltzmann transport (12 atoms, 12 bands, 164 irreducible k-points): 7 s on 4 vCPUs (AMD EPYC).", "BoltzTraP2, band interpolation and search for valleys (12 atoms, 12 bands, 164 irreducible k-points): 3 s on 4 vCPUs (AMD EPYC).", "Together these used 12 vCPU-minutes."]}}